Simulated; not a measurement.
{"formula": "NaOsO3", "space_group": "Pnma", "property": "relaxed structure and ground state", "method": {"name": "r²SCAN+rVV10", "program": "dft", "spin_orbit_shift_from": {"band gap": "r²SCAN+rVV10+SOC", "formation energy": "r²SCAN+rVV10+SOC"}, "in_general": "The crystal is relaxed with density functional theory in a plane-wave PAW code, using r²SCAN+rVV10, with spin. That is r²SCAN, a meta-GGA functional, with the nonlocal rVV10 term for dispersion forces. DFT starts from a learned potential's guess (PET-MAD or PET-OMat) where that lies near the starting structure, and from the starting structure too where the guess goes far. A few collinear magnetic orders are tried wherever a moment survives, and the relaxation keeps the starting symmetry unless such an order lowers it. All this is at 0 K, for perfectly ordered crystals, without zero-point energy, spin–orbit coupling or a Hubbard U."}, "values": {"volume_Å3_per_atom": 10.69, "density_g_per_cm3": 8.11, "formation_energy_eV_per_atom": -1.47, "cohesive_energy_eV_per_atom": 5.13, "band_gap_eV": 0.58, "least_direct_gap_eV": 0.65, "formation_energy_with_spin_orbit_eV_per_atom": -1.476, "band_gap_with_spin_orbit_eV": 0.36, "magnetic_order": "antiferromagnetic", "net_spin_moment_μB_per_formula_unit": 0.0, "largest_atomic_spin_moment_μB": 1.03}, "structure": {"cell": {"a": 5.361, "b": 7.538, "c": 5.292}, "sites": [["Na", "4c", 0.0415, 0.25, 0.4902], ["Os", "4a", 0, 0, 0], ["O", "4c", 0.486, 0.25, 0.5842], ["O", "8d", 0.2072, 0.5427, 0.7054]], "relaxed_in": "r²SCAN+rVV10", "starting_structure": "a calculated one from the Materials Project", "before_relaxation": {"space_group": "Pnma", "cell": {"a": 5.4, "b": 7.564, "c": 5.301}, "sites": [["Na", "4c", 0.0426, 0.25, 0.4888], ["Os", "4a", 0, 0, 0], ["O", "4c", 0.4769, 0.25, 0.5874], ["O", "8d", 0.2069, 0.5451, 0.7044]]}}, "notes_on_the_results": {"notes": ["Relaxed NaOsO₃: space group Pnma, 20 atoms in the primitive cell, 10.69 Å³ per atom, 8.11 g/cm³", "Neighbours: Na has 8 O at 2.27 to 2.64 Å [2 more O at 3.02 to 3.05 Å]. Os has 6 O at 1.94 Å [OsO₆ octahedron]. O1 has 2 Os at 1.94 Å (153° apart) and 2 Na at 2.27 and 2.43 Å. O2 has 2 Os at 1.94 Å (153° apart) and 3 Na (1 at 2.30, 1 at 2.56 and 1 at 2.64 Å). The shortest Na–Os distance is 3.10 Å, Na–Na 3.69 Å and Os–Os 3.77 Å.", "Formation energy: −1.470 eV per atom, from bcc Na (space group Im-3m), hcp Os (space group P6_3/mmc) and O₂ molecules.", "Magnetism: antiferromagnetic, with no net moment. Spins are opposed in all of the Os–Os pairs at 3.77 Å and in none at 5.29 Å. The spins form alternating (110) layers, 2.2 Å apart. The pairs that O bridges at over 140° are Os–O–Os at 3.77 Å (153°), all opposed. The moments within atomic spheres, whose radii are about 0.4 of each atom's shortest bond and so grow with it, are Os ±1.03 μB.", "This is the lowest state found from 18 collinear starts. On the structure relaxed from parallel spins, rougher runs with fewer k-points give the states these energies in meV per Os, by the share of Os–Os pairs that are opposed: this order (all at 3.76 Å, none at 5.28 Å and none at 5.33 Å), −205; 5/6 at 3.76 Å, none at 5.28 Å and half at 5.33 Å, −141; 2/3 at 3.76 Å, none at 5.28 Å and half at 5.33 Å, −102; 2/3 at 3.76 Å, all at 5.28 Å and half at 5.33 Å, −100; parallel (0.7 μB on Os), 0. With each relaxed and with the full k-points, this state lies 199 meV per Os below parallel spins. The list leaves out further states, from −85 up. In the list, the state at 0 is a metal.", "Band gap (r²SCAN+rVV10): 0.58 eV, indirect, from a point near k = (0.02, 0.14, 0.21) to a point near k = (0.25, 0.02, 0.25). The least direct gap is 0.65 eV, at a point near k = (0.25, 0.02, 0.25). Here k is in the reciprocal axes of the conventional cell.", "Band gap in r²SCAN+rVV10, with spin–orbit coupling: 0.36 eV, against 0.58 eV without it.", "Spin moments in μB with the coupling (and without it, on the same k-mesh), given without their signs, and started from the ground state's own along c: Os 0.97 (1.03). Orbital moments aren't counted.", "In r²SCAN+rVV10 the coupling lowers the formation energy by 0.006 eV per atom, to −1.476."]}, "run_times": {"this_calculation": ["r²SCAN+rVV10 single point, 2 runs (20 atoms): 7 s (96 k-points, light settings) and 13 s (54 k-points, spin-polarised) on 4 vCPUs (AMD EPYC).", "r²SCAN+rVV10 single point, 23 runs (spin-polarised): from 6 s (20 atoms, 100 k-points, light settings) to 26 s (40 atoms, 48 k-points, light settings) on 16 vCPUs, summing to 4.5 min.", "r²SCAN+rVV10 relaxation, 8 runs (spin-polarised): from 16 s (20 atoms, 96 k-points, 4 steps) to 50 s (40 atoms, 50 k-points, 6 steps) on 16 vCPUs, summing to 4.5 min.", "r²SCAN+rVV10 single point (20 atoms, 96 k-points, spin-polarised, light settings): 94 s on 16 vCPUs (AMD EPYC).", "r²SCAN+rVV10 single point with band energies, 4 runs (20 atoms, 200 k-points, spin-polarised): from 10 s (bands at 15 k-points) to 21 s (bands at 181 k-points) on 16 vCPUs (AMD EPYC), summing to 61 s.", "r²SCAN+rVV10+SOC single point with band energies, 2 runs (20 atoms, 72 k-points): 1.8 min (bands at 20 k-points) and 5.6 min (with a search for the band edges over many further k-points) on 16 vCPUs.", "Together these used 5.1 vCPU-hours."]}}